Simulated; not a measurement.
{"formula": "Ca2YSbO6", "space_group": "R-3", "property": "Bader charges", "method": {"name": "r²SCAN, with Bader's analysis of the density", "program": "our DFT code", "known_error": "In our tests on over 100 crystals, our DFT code's and VASP's mean charges of an element differed by 0.01 e in the median, and by about 0.3 e at most, in perchlorates, where our DFT code's match a calculation with all the electrons."}, "notes": ["A Bader charge is not an oxidation state: in a salt it's usually smaller, and in an alloy it also counts how the atoms share the space.", "Our own script averages the atoms' charges, and gives any maximum of the density on a bond between two like atoms of a non-metal or metalloid to those atoms.", "The values leave out spin–orbit coupling.", "The remaining notes are on the crystal's structure and ground state.", "The gap in r²SCAN is typically 20 to 30% too narrow, by our tests."], "values": {"mean_charges_e": {"Ca": 1.6, "Y": 2.23, "Sb": 3.07, "O": -1.42}, "mean_basin_volumes_Å3": {"Ca": 12.4, "Y": 12.2, "Sb": 8.8, "O": 14.7}}, "structure": {"cell": {"a": 5.765, "c": 13.951}, "sites": [["Ca", "6c", 0, 0, 0.2703], ["Y", "3a", 0, 0, 0], ["Sb", "3b", 0, 0, 0.5], ["O", "18f", 0.0331, 0.416, 0.2506]], "relaxed_in": "r²SCAN", "starting_structure": "a calculated one, made by putting other elements into a structure from the Materials Project or the Crystallography Open Database and relaxing it with the learned potential PET-OMat"}, "ground_state": {"method": "r²SCAN", "program": "our DFT code", "energy_above_hull_meV_per_atom": 26, "magnetic_order": "none"}, "notes_on_the_results": {"notes": ["The remaining notes are on the crystal's structure and ground state.", "The crystal lies 26 meV per atom above another structure of this formula, one from our own calculations in space group P2_1/c."]}, "run_times": {"this_property": ["Our DFT code, r²SCAN single point with Bader charges (10 atoms, 7×7×7 k-mesh): 14 s on 4 vCPUs (AMD EPYC)."]}}